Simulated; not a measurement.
{"formula": "MnRh4ZnGa2", "space_group": "P4/mmm", "property": "plasma frequency and Fermi velocity", "method": {"name": "r²SCAN", "program": "The DFT code and BoltzTraP2 26.3.1", "known_error": "In our tests on 28 metals, its plasma frequencies missed the measured ones by 13% in the median and were mostly too high, most of all in the magnets Fe and FeSn, at 1.7 and 2.6 times the measured."}, "notes": ["BoltzTraP2 interpolated the bands from 432 irreducible k-points. The sums over the Fermi surface are at 300 K, without spin–orbit coupling, averaged over magnetic domains. The plasma frequency is Drude's, unscreened. All electrons are taken to have one mean free path λ, which isn't calculated. Correlations that make electrons heavier are left out.", "These are the figures of the magnetic order that is given, and can change much with that order.", "The remaining notes are on the crystal's structure and ground state.", "r²SCAN can give a metal moments that are too large, or that the real one lacks, and can choose the wrong order."], "values": {"plasma_frequency_eV": 4.24, "rms_fermi_velocity_1e5_m_per_s": 5.01, "resistivity_times_mean_free_path_1e-16_ohm_m2": 14.5, "lowest_plasma_frequency_eV": 4.04, "highest_plasma_frequency_eV": 4.33, "resistivity_times_mean_free_path_along_best_axis_1e-16_ohm_m2": 14.0, "resistivity_times_mean_free_path_along_worst_axis_1e-16_ohm_m2": 15.6}, "structure": {"cell": {"a": 4.241, "c": 6.003}, "sites": [["Mn", "1a", 0, 0, 0], ["Rh", "4i", 0, 0.5, 0.2521], ["Zn", "1d", 0.5, 0.5, 0.5], ["Ga", "1b", 0, 0, 0.5], ["Ga", "1c", 0.5, 0.5, 0]], "relaxed_in": "r²SCAN", "starting_structure": "a calculated one from the Open Quantum Materials Database"}, "ground_state": {"method": "r²SCAN", "program": "dft", "energy_above_hull_meV_per_atom": 0, "magnetic_order": "antiferromagnetic"}, "notes_on_the_results": {"notes": ["The plasma frequency is 4.33 eV in the ab plane and 4.04 along c, with a root mean square of 4.24. On their own k-mesh, these sums have 0.37 states per eV and atom at the Fermi level.", "The resistivity times λ is 14.0 × 10⁻¹⁶ Ω m² in the ab plane and 15.6 along c, with a harmonic mean of 14.5."]}, "run_times": {"this_property": ["r²SCAN single point with band energies, 5 runs (16 atoms, 384 k-points, spin-polarised): from 24 s (bands at 64 k-points) to 65 s (bands at 432 k-points) on 16 vCPUs (AMD EPYC), summing to 4.2 min.", "BoltzTraP2, band interpolation and Boltzmann transport, 3 runs (16 atoms, 16 bands): from 6 s (64 irreducible k-points) to 9 s (432 irreducible k-points) on 4 vCPUs (AMD EPYC), summing to 22 s.", "Together these used 69 vCPU-minutes."]}}